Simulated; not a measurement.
{"formula": "NiPt2", "space_group": "C2/m", "property": "orbital make-up of the electronic states", "method": {"name": "r²SCAN, with Löwdin's projections of the states", "program": "our DFT code", "known_error": "In our tests on 61 crystals, our DFT code and VASP agreed within 0.05 eV on a centre and 1 point on a share nine times in ten, but another choice of orbitals often changes a share by 10 to 60% of itself, and typically moves a centre by 0.1 eV, or by 0.3 for an early metal's d and 0.7 for a metal's p."}, "notes": ["Our DFT code projects the states on free atoms' orbitals, made orthogonal by Löwdin's method, and our own script averages over energy, so counts and shares are approximate.", "A shell's centre is the mean energy of the middle 80% of its filled states, over all its element's atoms, and its marks are the means around their 10% and 90% points. Its count includes its share of the bonds, so a formally empty shell has one too.", "Energies are from the Fermi level, and states are counted down to −12 eV. A shell may have gaps between its marks, so its centre is a mean and needn't be a level. Weight in a distant band can pull a mark far out, and the centre too.", "Densities of states are of both spins, and are converged to about 5%, except beside narrow peaks and in dips. Those at the Fermi level are averaged over about 0.1 eV, so beside a steep edge they take in its tail.", "The rest of the states lies in shells that aren't named, such as most elements' outer s, or in no orbital, as between the atoms. Most metals' empty p shells aren't projected on, so their neighbours' counts and shares take in part of that weight.", "These states are calculated without spin–orbit coupling, which would split Pt 5d.", "The remaining notes are on the crystal's structure and ground state.", "r²SCAN can give a metal moments that are too large, or that the real one lacks, and can choose the wrong order."], "caution": "The crystal's structure or ground state is in some doubt; see the notes after the results.", "values": {"filled_shells": {"Ni 3d": {"electrons_per_atom": 8.6, "centre_eV": -2.42, "lower_mark_eV": -4.6, "upper_mark_eV": -0.8}, "Pt 5d": {"electrons_per_atom": 9.0, "centre_eV": -3.5, "lower_mark_eV": -6.1, "upper_mark_eV": -0.9}}, "states_at_the_fermi_level_per_eV_per_atom": 0.75, "mean_states_per_eV_per_atom_in_ranges_from_the_fermi_level": {"−1.5 to 0 eV": 1.36, "−0.3 to 0 eV": 0.85, "0 to 0.3 eV": 0.78, "0 to 1.5 eV": 0.61}, "shares_at_the_fermi_level_percent": {"Pt 5d": 63, "Ni 3d": 28, "the rest": 10}, "states_at_the_fermi_level_per_eV_per_atom_of_its_element": {"Ni 3d": 0.62, "Pt 5d": 0.7}}, "structure": {"cell": {"a": 9.029, "b": 2.742, "c": 7.485, "beta": 114.91}, "sites": [["Ni", "4i", 0.1736, 0, 0.0906], ["Pt", "4i", 0.169, 0, 0.5914], ["Pt", "4i", 0.4901, 0, 0.221]], "relaxed_in": "r²SCAN", "starting_structure": "a calculated one from the Alexandria database"}, "ground_state": {"method": "r²SCAN", "program": "our DFT code", "energy_above_hull_meV_per_atom": 30, "magnetic_order": "antiferromagnetic", "kind_of_order_is_decided_in_this_method": false}, "notes_on_the_results": {"notes": ["Within 1.5 eV of the Fermi level the density of states, per eV and atom and averaged over about 0.1 eV, is highest (1.85) at −1.40 eV. Within 1.5 eV of the Fermi level it is lowest (0.28) at +1.40 eV.", "The remaining notes are on the crystal's structure and ground state.", "The crystal lies 30 meV per atom above another structure of this formula, one from Alexandria in space group I4/mmm.", "The magnetic order is undecided, since the lowest states are too close to rank with confidence."]}, "run_times": {"this_property": ["Our DFT code, r²SCAN single point with density of states (12 atoms, 13×13×13 k-mesh, 25×25×25 k-mesh for the density of states, spin-polarised): 11 min on 16 vCPUs (AMD EPYC)."]}}